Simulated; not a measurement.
{"material": "amorphous SiO₂/largely crystalline HfO₂ with an oxide layer of 50% Ce and 50% Po", "family": "dipole layers between amorphous silica and largely crystalline hafnia", "design": {"dopant": "Ce", "codopant": "Po", "share": 50}, "added_cations_1e14_per_cm2": {"Ce": 3.63, "Po": 3.63}, "method": "Learned potentials made this structure. NEP89 quenched the two films, and PET-MAD relaxed them, and then, with every mass set to 25 u, melted the middle of the stack at 5000 K, held it at 3200 K for 4.5 ps, cooled it to 1400 K in 9 ps and then to 100 K, and relaxed it. r²SCAN at 500 eV (PAW, Γ point, dipole correction) then relaxed it for up to 12 steps, towards 0.12 eV/Å. Atoms tagged 0 stayed where the potentials put them, and those tagged 2 moved as one body. The undoped stacks' and crystalline oxides' values were calculated beforehand in the DFT code, with the same PAW files. A threshold shift is the vacuum step of a blank, which is the same stack with a layer of HfO₂, less this stack's.", "check_against_measurements": "This method missed its check: for six elements, differences between mean shifts were 0.32 V off, where 0.25 was allowed and predicting no change gives 0.44. That supports a large change's direction, and not its size. The other quantities are unchecked. No measured shift was compared for Ce. No measured shift was compared for Po.", "limits": "There is no silicon channel, gate metal or fixed charge, and the layer was put at the interface by hand. The potentials have no explicit long-range electrostatics. PET-MAD's energies favour large dipoles more than r²SCAN's do, so it probably exaggerates differences between layers. The slab's free faces can set its gap. The melt's height is fixed by an assumed volume for each oxide, which the added thickness mostly repeats.", "note": "This is one small glass. Its step scatters from glass to glass by 0.6 to 1.2 V, depending on the layer, so only the mean of many is a prediction. A state's shares are as the DFT code divides it among the atoms, and another division would give other shares.", "zero_of_the_shifts": "The blank only adds HfO₂ to HfO₂, which should shift nothing, yet its vacuum step lies 0.26 ± 0.05 V from that of the stack with no layer, for an unknown cause. So the zero of these shifts is unsure by about that much, and those from the blank were mostly more negative than the measured ones.", "threshold_shift_of_all_cells_V": {"mean": -0.741, "standard_error": 0.06, "cells": 122, "mean_from_the_stack_with_no_layer": -0.474}, "r2SCAN": {"vacuum_step_hafnia_less_silica_eV": -1.178, "slab_gap_eV": 1.264, "highest_filled_state_shares": {"O": 0.96, "Si": 0.0, "Hf": 0.04, "Ce": 0.0, "Po": 0.0}, "lowest_empty_state_shares": {"O": 0.04, "Si": 0.0, "Hf": 0.0, "Ce": 0.96, "Po": 0.0}, "threshold_shift_V": 0.151, "largest_force_left_eV_per_angstrom": 0.298, "dopants": {"Ce": {"effective_coordination_number": 5.32, "oxygen_bond_angstrom": 2.247, "share_of_its_oxygens_on_Si": 0.16, "share_of_its_oxygens_on_Hf": 0.68}, "Po": {"effective_coordination_number": 4.03, "oxygen_bond_angstrom": 2.11, "share_of_its_oxygens_on_Si": 0.35, "share_of_its_oxygens_on_Hf": 0.47}}, "Si_O_Si_bridges": 42, "oxygens_on_one_Si": 12, "O_O_bonds": 0}, "structure_from_the_learned_potentials": {"cell_angstrom": [10.5, 10.5, 30.0], "elements": "O Si O Si O O O O O O Si O Si O O O O Si O Si O O O Si O O Si O O O O Si Si Si O O Si O Si O O O O O O O Si Si Si O Si O Si Si O Si O O O O Si O Si Si O O O O O O Si O O Hf O O O O O O O Hf O O Hf O O Hf Hf Hf Hf O O O O O Hf O O O O O Hf O Hf Hf Hf O Hf O Hf Hf O O O Hf O Hf Hf O O O O Hf O O O O O O Hf O O Hf O O Hf O O Hf Hf O O O O Ce Ce Ce O Po Po Po O Po O O O O O O O O Ce O O O O O", "tags": "100011000101101101011011100110011111000111001110001001111000010000000100112112122211122211122211212112212121122112112112212212222112221121122211111111111111111111111111", "positions_angstrom": [[1.46, 3.791, 9.812], [8.499, 0.38, 6.642], [6.005, 5.307, 8.234], [9.253, 5.872, 7.177], [5.089, 1.757, 11.271], [6.76, 3.595, 10.296], [2.183, 1.842, 8.423], [8.112, 10.235, 8.085], [0.698, 2.908, 6.502], [4.792, 7.29, 11.149], [9.8, 2.844, 7.35], [4.403, 2.182, 13.735], [1.008, 2.257, 9.477], [5.594, 0.103, 7.616], [2.998, 3.29, 11.839], [7.607, 2.307, 12.255], [1.512, 9.627, 8.091], [6.202, 7.986, 10.821], [10.091, 1.973, 8.686], [8.762, 6.743, 10.049], [4.23, 4.152, 9.711], [7.318, 10.379, 5.63], [7.018, 1.04, 9.851], [2.847, 4.258, 10.541], [7.155, 6.8, 10.289], [7.854, 5.862, 6.345], [1.434, 7.113, 6.328], [9.143, 9.331, 13.247], [2.697, 8.288, 10.075], [1.994, 0.681, 6.062], [9.397, 4.352, 7.716], [10.059, 8.565, 12.087], [1.467, 7.453, 13.779], [1.301, 0.53, 12.059], [6.008, 8.897, 17.027], [6.138, 9.111, 9.664], [5.011, 2.874, 6.427], [5.503, 6.865, 6.127], [4.252, 7.87, 6.135], [9.33, 8.121, 10.739], [0.788, 9.54, 11.723], [0.821, 1.475, 10.855], [9.069, 6.907, 8.44], [4.816, 9.271, 5.419], [9.24, 5.424, 10.853], [2.614, 5.794, 10.946], [3.856, 1.973, 12.277], [2.5, 8.381, 8.483], [2.096, 2.129, 6.818], [8.59, 2.023, 6.62], [3.193, 7.264, 11.247], [5.71, 4.23, 5.846], [5.738, 3.947, 9.11], [4.875, 9.397, 15.951], [3.42, 8.727, 16.379], [6.643, 2.07, 11.006], [6.509, 3.311, 15.248], [1.685, 7.072, 7.947], [0.053, 6.23, 6.209], [9.991, 10.393, 6.336], [1.025, 9.971, 6.561], [2.902, 0.653, 12.167], [6.66, 10.376, 8.798], [6.28, 5.552, 6.633], [3.852, 8.416, 7.602], [5.303, 1.534, 5.545], [3.381, 3.003, 6.393], [5.571, 2.79, 7.972], [1.128, 8.597, 5.733], [0.617, 0.996, 13.475], [5.718, 0.02, 5.992], [2.946, 6.941, 5.642], [4.427, 2.366, 20.236], [6.512, 6.659, 20.445], [6.477, 9.222, 22.761], [9.951, 5.415, 18.614], [9.144, 3.718, 14.256], [6.474, 3.975, 22.763], [6.948, 6.026, 13.241], [8.227, 3.649, 24.574], [8.226, 8.9, 24.574], [4.724, 5.089, 23.056], [8.059, 5.396, 20.908], [1.198, 0.098, 20.95], [10.035, 1.042, 20.297], [9.975, 9.223, 22.758], [1.233, 1.206, 24.521], [8.225, 10.338, 23.048], [1.09, 4.094, 19.114], [4.515, 2.409, 15.658], [8.348, 2.479, 15.711], [9.978, 1.248, 22.567], [4.727, 1.206, 24.52], [2.973, 3.976, 22.763], [7.121, 8.209, 19.3], [3.04, 4.806, 18.765], [4.727, 10.336, 23.049], [4.108, 7.318, 18.448], [1.224, 3.646, 24.581], [5.048, 3.656, 17.308], [2.548, 1.816, 16.032], [6.476, 6.499, 22.571], [2.975, 7.752, 24.153], [6.821, 3.033, 19.738], [2.975, 2.5, 24.148], [6.579, 4.942, 16.519], [9.976, 2.502, 24.149], [2.724, 7.619, 12.758], [2.961, 0.965, 20.366], [1.221, 8.9, 24.575], [1.226, 5.087, 23.056], [8.38, 4.295, 19.27], [1.667, 2.19, 19.457], [2.978, 1.253, 22.561], [8.209, 0.434, 20.951], [4.935, 3.992, 19.268], [4.721, 3.647, 24.577], [6.388, 1.247, 20.462], [5.176, 9.029, 19.078], [9.979, 3.972, 22.762], [8.218, 1.21, 24.518], [1.37, 5.119, 20.797], [1.232, 6.459, 24.525], [1.224, 10.339, 23.048], [6.563, 5.409, 18.66], [2.98, 6.502, 22.569], [2.974, 9.227, 22.766], [9.975, 6.498, 22.571], [8.227, 6.458, 24.526], [8.204, 3.659, 17.271], [7.997, 9.688, 17.704], [6.474, 1.249, 22.562], [4.727, 8.896, 24.574], [6.476, 7.75, 24.153], [10.31, 1.868, 15.898], [9.538, 0.04, 18.674], [9.976, 7.755, 24.15], [4.88, 5.3, 20.83], [1.26, 8.87, 14.595], [6.474, 2.501, 24.146], [8.228, 5.088, 23.054], [4.726, 6.456, 24.53], [4.891, 7.887, 20.737], [4.803, 10.443, 20.879], [1.498, 6.27, 14.861], [3.286, 5.984, 16.545], [2.947, 6.741, 20.255], [10.07, 6.341, 16.594], [1.45, 7.189, 17.36], [1.837, 9.223, 17.741], [1.358, 3.171, 15.195], [10.201, 10.232, 14.904], [8.118, 6.092, 15.888], [7.019, 7.878, 14.067], [1.011, 4.316, 16.901], [0.125, 7.236, 12.847], [6.754, 8.665, 12.194], [5.189, 8.754, 14.471], [3.312, 4.189, 15.362], [6.467, 0.222, 18.775], [8.022, 0.499, 16.101], [3.422, 10.265, 18.73], [8.229, 4.419, 12.512], [1.757, 8.386, 19.59], [9.319, 8.492, 16.667], [9.788, 2.99, 19.813], [4.89, 0.494, 15.979], [5.241, 6.221, 15.852]]}, "structure_after_r2SCAN": {"cell_angstrom": [10.5, 10.5, 30.0], "elements": "O Si O Si O O O O O O Si O Si O O O O Si O Si O O O Si O O Si O O O O Si Si Si O O Si O Si O O O O O O O Si Si Si O Si O Si Si O Si O O O O Si O Si Si O O O O O O Si O O Hf O O O O O O O Hf O O Hf O O Hf Hf Hf Hf O O O O O Hf O O O O O Hf O Hf Hf Hf O Hf O Hf Hf O O O Hf O Hf Hf O O O O Hf O O O O O O Hf O O Hf O O Hf O O Hf Hf O O O O Ce Ce Ce O Po Po Po O Po O O O O O O O O Ce O O O O O", "tags": "100011000101101101011011100110011111000111001110001001111000010000000100112112122211122211122211212112212121122112112112212212222112221121122211111111111111111111111111", "positions_angstrom": [[1.475, 3.822, 9.786], [8.499, 0.38, 6.642], [6.005, 5.307, 8.234], [9.253, 5.872, 7.177], [5.144, 1.836, 11.318], [6.796, 3.598, 10.263], [2.183, 1.842, 8.423], [8.112, 10.235, 8.085], [0.698, 2.908, 6.502], [4.867, 7.205, 11.036], [9.8, 2.844, 7.35], [4.465, 2.405, 13.753], [1.019, 2.285, 9.455], [5.594, 0.103, 7.616], [2.989, 3.33, 11.846], [7.697, 2.332, 12.226], [1.512, 9.627, 8.091], [6.272, 7.958, 10.799], [10.091, 1.973, 8.686], [8.85, 6.755, 10.059], [4.24, 4.168, 9.729], [7.318, 10.379, 5.63], [7.011, 1.028, 9.868], [2.849, 4.288, 10.539], [7.253, 6.788, 10.294], [7.854, 5.862, 6.345], [1.434, 7.113, 6.328], [9.294, 9.351, 13.321], [2.734, 8.303, 10.067], [1.994, 0.681, 6.062], [9.397, 4.352, 7.716], [10.18, 8.6, 12.118], [1.688, 7.564, 13.739], [1.389, 0.606, 12.061], [6.477, 9.31, 16.964], [6.177, 9.087, 9.647], [5.011, 2.874, 6.427], [5.503, 6.865, 6.127], [4.252, 7.87, 6.135], [9.431, 8.114, 10.793], [0.891, 9.6, 11.759], [0.904, 1.49, 10.823], [9.069, 6.907, 8.44], [4.816, 9.271, 5.419], [9.364, 5.426, 10.81], [2.622, 5.82, 10.973], [3.912, 2.066, 12.31], [2.5, 8.381, 8.483], [2.096, 2.129, 6.818], [8.59, 2.023, 6.62], [3.283, 7.272, 11.197], [5.71, 4.23, 5.846], [5.738, 3.947, 9.11], [5.351, 9.9, 15.916], [3.873, 9.261, 16.313], [6.699, 2.095, 11.003], [6.979, 3.64, 15.152], [1.685, 7.072, 7.947], [0.053, 6.23, 6.209], [9.991, 10.393, 6.336], [1.025, 9.971, 6.561], [2.99, 0.723, 12.242], [6.66, 10.376, 8.798], [6.28, 5.552, 6.633], [3.852, 8.416, 7.602], [5.303, 1.534, 5.545], [3.381, 3.003, 6.393], [5.571, 2.79, 7.972], [1.128, 8.597, 5.733], [0.693, 1.133, 13.431], [5.718, 0.02, 5.992], [2.946, 6.941, 5.642], [4.955, 2.787, 20.089], [7.051, 7.08, 20.358], [7.035, 9.668, 22.67], [10.465, 5.822, 18.526], [9.541, 3.78, 14.141], [7.032, 4.422, 22.671], [7.22, 6.025, 13.216], [8.785, 4.096, 24.482], [8.785, 9.347, 24.483], [5.283, 5.536, 22.965], [8.594, 5.819, 20.799], [1.746, 0.495, 20.858], [10.588, 1.455, 20.215], [10.534, 9.67, 22.666], [1.791, 1.653, 24.43], [8.783, 10.785, 22.957], [1.598, 4.482, 19.056], [4.976, 2.838, 15.59], [8.828, 2.737, 15.684], [10.537, 1.695, 22.476], [5.285, 1.653, 24.429], [3.531, 4.423, 22.672], [7.666, 8.622, 19.189], [3.544, 5.229, 18.669], [5.285, 10.784, 22.958], [4.617, 7.721, 18.315], [1.782, 4.093, 24.49], [5.521, 4.187, 17.183], [3.068, 2.262, 16.246], [7.034, 6.946, 22.48], [3.533, 8.2, 24.061], [7.329, 3.46, 19.619], [3.533, 2.947, 24.057], [7.125, 5.304, 16.394], [10.534, 2.949, 24.058], [2.934, 7.718, 12.721], [3.498, 1.39, 20.303], [1.78, 9.347, 24.484], [1.784, 5.534, 22.964], [8.894, 4.707, 19.172], [2.164, 2.599, 19.422], [3.536, 1.7, 22.469], [8.752, 0.866, 20.854], [5.461, 4.428, 19.169], [5.28, 4.094, 24.485], [6.926, 1.682, 20.382], [5.66, 9.467, 18.98], [10.537, 4.419, 22.671], [8.777, 1.657, 24.427], [1.906, 5.537, 20.714], [1.79, 6.906, 24.433], [1.783, 10.786, 22.956], [7.102, 5.843, 18.531], [3.538, 6.95, 22.477], [3.532, 9.674, 22.675], [10.534, 6.945, 22.48], [8.786, 6.905, 24.435], [8.686, 4.04, 17.167], [8.501, 10.021, 17.749], [7.032, 1.696, 22.471], [5.285, 9.343, 24.483], [7.035, 8.197, 24.062], [10.768, 2.166, 15.988], [10.083, 0.406, 18.601], [10.534, 8.202, 24.059], [5.435, 5.723, 20.726], [1.438, 8.927, 14.619], [7.032, 2.948, 24.055], [8.786, 5.535, 22.962], [5.284, 6.903, 24.439], [5.427, 8.314, 20.615], [5.35, 10.88, 20.791], [1.813, 6.391, 14.83], [3.789, 6.352, 16.459], [3.459, 7.141, 20.172], [10.607, 6.703, 16.505], [2.008, 7.561, 17.239], [2.334, 9.611, 17.693], [1.782, 3.413, 15.284], [10.39, 10.328, 14.871], [8.657, 6.439, 15.747], [7.108, 7.923, 14.099], [1.485, 4.65, 16.887], [0.322, 7.298, 12.867], [6.781, 8.599, 12.192], [5.612, 9.335, 14.426], [3.789, 4.624, 15.292], [6.999, 0.636, 18.704], [8.5, 0.742, 16.01], [3.894, 10.644, 18.685], [8.373, 4.442, 12.498], [2.233, 8.746, 19.502], [9.816, 8.854, 16.633], [10.288, 3.395, 19.714], [5.456, 0.998, 16.049], [5.863, 6.676, 15.582]]}, "run_times": ["melt and quench of 2 cells with the learned potential PET-MAD, 64 runs (168 atoms): 2,161 to 6,933 s each on 4 vCPUs (AMD EPYC, Intel Xeon).", "r²SCAN relaxation, 127 runs (168 atoms): 713 to 6,654 s each on 16 vCPUs (AMD EPYC, Intel Xeon).", "HSE06 single point, 4 runs (168 atoms): 959 to 1,657 s each on 16 vCPUs (AMD EPYC, Intel Xeon).", "r²SCAN relaxation, with no result as it passed its time limit: 21,604 s on 16 vCPUs (Intel Xeon)."]}